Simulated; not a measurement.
{"formula": "Tl3BaMn2F9", "space_group": "P-3m1", "property": "band gap", "method": {"name": "HSE06, without phonons or spin–orbit coupling, but for the values that name the coupling", "program": "dft", "known_error": "In our tests on 44 magnetic insulators of 3d metals, HSE06 missed the measured gap, mostly an edge of absorption, by 0.7 eV on average, and was usually too wide."}, "notes": ["Excitations within a partly filled d shell can absorb light far below this gap.", "That is with the moments along c, and is only an estimate, since a magnet's band edges may be other states in the two methods.", "The remaining notes are on the crystal's structure and ground state.", "r²SCAN+U can choose the wrong magnetic order, or give one to a crystal that really has none."], "caution": "The crystal's structure or ground state is in some doubt; see the notes after the results.", "structure": {"cell": {"a": 6.131, "c": 8.423}, "sites": [["Tl", "1a", 0, 0, 0], ["Tl", "2d", "1/3", "2/3", 0.2522], ["Ba", "1b", 0, 0, 0.5], ["Mn", "2d", "1/3", "2/3", 0.8454], ["F", "3e", 0.5, 0, 0], ["F", "6i", 0.1697, 0.8303, 0.7155]], "relaxed_in": "r²SCAN+U (U = 1.7 eV on Mn)", "starting_structure": "a calculated one from the Alexandria database"}, "values": {"band_gap_eV": 3.94, "gap_type": "direct", "valence_top_at": "L", "conduction_bottom_at": "L", "least_direct_gap_eV": 3.94, "band_gap_with_spin_orbit_eV": 3.73, "sizes_of_the_largest_moments_within_atomic_spheres_μB": {"Mn": 4.2}}, "ground_state": {"method": "r²SCAN+U", "program": "dft", "energy_above_hull_meV_per_atom": 58, "band_gap_eV": 2.95, "band_gap_with_spin_orbit_eV": 2.74, "magnetic_order": "antiferromagnetic"}, "notes_on_the_results": {"notes": ["The valence bands are as high at Γ, to within 0.01 eV.", "The gap with spin–orbit coupling is HSE06's, less the 0.21 eV that the coupling takes from the gap in r²SCAN+U on this structure.", "The remaining notes are on the crystal's structure and ground state.", "In rougher runs, whose k-points may differ, another magnetic order lies only 2.5 meV per Mn above the one that is given, and has a gap in r²SCAN+U that is about 0.5 eV narrower."]}, "run_times": {"this_property": ["HSE06 single point with band energies (15 atoms, 36 k-points, bands at 3 k-points, spin-polarised): 86 s on 16 vCPUs (Intel Xeon)."]}}